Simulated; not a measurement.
{"formula": "YbB6", "space_group": "Pm-3m", "property": "relaxed structure and ground state", "method": {"name": "PBE0", "program": "our DFT code", "in_general": "The crystal is relaxed with density functional theory in our DFT code, a plane-wave PAW code, using PBE0, a hybrid functional with a quarter of exact exchange, with spin. DFT starts from a learned potential's guess (PET-MAD or PET-OMat) where that lies near the starting structure, and from the starting structure too where the guess goes far. A few collinear magnetic orders are tried wherever a moment survives, and the relaxation keeps the starting symmetry unless such an order lowers it. All this is at 0 K, for perfectly ordered crystals, without zero-point energy, spin–orbit coupling, a Hubbard U or long-range dispersion forces. Here r²SCAN relaxes each crystal first and searches its magnetic orders. PBE0 then relaxes it again on a coarser k-mesh, and its energy is corrected to the usual mesh by the change that r²SCAN shows between the two. In HSE06, where we tested it, that leaves an error of about 2 meV per atom in an insulator, and up to 20 in a metal. Where both functionals give a crystal no moments and a gap of over 0.15 eV, and r²SCAN shows that the coarser mesh displaces its structure, that is corrected in the same way.", "caveats": ["With divalent ytterbium a hybrid's gap can depend on the code. In HSE06, on the same structures of YbS, YbSe and YbTe, VASP's gap was narrower than that of our DFT code by 12 to 17%, which is about 0.1 eV. In those DFT code is probably nearer to HSE06's own result, since its all-electron and PAW gaps differed by 1% in YbSe, though no independent code has confirmed that. YbB₆ went the other way, with a small gap in VASP and none in our DFT code."]}, "notes": ["Yb's 4f electrons are in the valence. Functionals often place such levels poorly, and we haven't tested PBE0 on them."], "structure": {"cell": {"a": 4.133}, "sites": [["Yb", "1a", 0, 0, 0], ["B", "6f", 0.2024, 0.5, 0.5]], "relaxed_in": "PBE0", "starting_structure": "a calculated one from the Materials Project", "before_relaxation": {"space_group": "Pm-3m", "cell": {"a": 4.128}, "sites": [["Yb", "1a", 0, 0, 0], ["B", "6f", 0.2014, 0.5, 0.5]]}}, "values": {"volume_Å3_per_atom": 10.08, "density_g_per_cm3": 5.6, "formation_energy_eV_per_atom": -0.437, "band_gap_eV": 0.51, "least_direct_gap_eV": 0.51, "magnetic_order": "none"}, "notes_on_the_results": {"notes": ["Relaxed YbB₆: space group Pm-3m, 7 atoms in the primitive cell, 10.08 Å³ per atom, 5.60 g/cm³", "Neighbours: Yb has 24 B at 3.04 Å. B has 5 B (1 at 1.67 and 4 at 1.74 Å) and 4 Yb at 3.04 Å.", "Formation energy: −0.437 eV per atom, from fcc Yb (space group Fm-3m) and α-rhombohedral B (space group R-3m).", "Magnetism: no moments.", "r²SCAN had relaxed the crystal to 9.92 Å³ per atom.", "Band gap (PBE0): 0.51 eV, direct, at X. On this structure r²SCAN has no gap."]}, "run_times": {"this_calculation": ["Our DFT code, r²SCAN single point, 7 runs (7 atoms): from 1 s (256 k-points) to 5 s (500 k-points, spin-polarised, light settings) on 4 vCPUs (AMD EPYC), summing to 20 s.", "Our DFT code, r²SCAN relaxation (7 atoms, 256 k-points, 5 steps): 4 s on 4 vCPUs (AMD EPYC).", "Our DFT code, PBE0 relaxation (7 atoms, 256 k-points, 5 steps): 51 s on 16 vCPUs (AMD EPYC).", "Our DFT code, r²SCAN single point with band energies, 4 runs (7 atoms, 686 k-points): from 2 s (bands at 14 k-points) to 7 s (bands at 348 k-points) on 4 vCPUs (AMD EPYC), summing to 15 s.", "Our DFT code, PBE0 single point (7 atoms, 256 k-points): 24 s on 16 vCPUs (AMD EPYC).", "Our DFT code, PBE0 single point with band energies, 2 runs (7 atoms, 256 k-points): 18 s (bands at 4 k-points) and 46 s (bands at 7 k-points) on 16 vCPUs (AMD EPYC).", "Together these used 40 vCPU-minutes."]}}